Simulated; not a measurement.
{"material": "amorphous Zr₅₀Ta₁₉Ti₁₇Al₁₄ oxide", "nominal_atomic_percent": {"Al": 4.63, "O": 66.94, "Ta": 6.28, "Ti": 5.62, "Zr": 16.53}, "how_its_cells_were_made": "The learned potential PET-MAD-S 1.6 cooled 6 melts of about 99 atoms (starting temperature 3200 to 4300 K) at 71 to 96 K/ps, with its pressure corrected to DFT's, to 45% of their starting temperature, and then to 300 K in a few ps. VASP, in r²SCAN+rVV10 without spin, then relaxed each glass's atoms and volume at 0 K. Springs kept the hot anions from pairing. So fast a quench leaves more disorder than a real glass has, and the composition may really crystallise or unmix.", "cell": "Number 6 of 6. One cell's values scatter about the glass's.", "atoms_in_the_cell": {"Al": 4, "O": 65, "Ta": 6, "Ti": 6, "Zr": 16}, "structure": {"method": "A learned potential's quench, last relaxed in r²SCAN+rVV10 by our DFT code.", "cubic_cell_side_angstrom": 10.521, "positions_angstrom": {"Al": [[9.58, 9.26, 4.85], [10.19, 7.27, 2.68], [8.3, 9.33, 2.19], [2.96, 2.46, 8.24]], "O": [[2.21, 1.06, 2.63], [8.89, 1.54, 3.27], [2.13, 3.49, 7.05], [1.8, 4.69, 1.92], [2.53, 4.46, 4.55], [6.69, 9.35, 1.05], [10.3, 1.72, 6.36], [3.82, 2.65, 1.19], [8.5, 5.83, 0.0], [4.26, 6.19, 8.15], [4.42, 2.23, 3.92], [3.06, 9.16, 3.85], [1.78, 8.79, 9.1], [0.79, 7.09, 1.11], [6.35, 4.38, 8.03], [2.46, 1.37, 5.26], [1.15, 10.5, 0.66], [9.09, 5.51, 7.4], [10.28, 3.7, 8.97], [4.4, 2.27, 6.95], [2.0, 2.12, 9.75], [0.4, 2.71, 3.64], [1.63, 6.45, 6.24], [2.04, 8.86, 6.22], [1.47, 6.02, 8.76], [5.53, 4.59, 2.6], [7.67, 9.81, 9.14], [6.76, 6.97, 8.88], [7.49, 1.16, 5.65], [4.3, 8.74, 7.86], [6.68, 9.23, 6.64], [10.19, 9.1, 2.45], [8.47, 7.54, 1.79], [3.12, 8.28, 1.07], [6.48, 1.76, 1.54], [9.74, 8.44, 9.91], [9.63, 7.54, 4.58], [8.69, 0.23, 1.18], [8.27, 2.78, 7.44], [4.83, 0.09, 5.4], [10.3, 4.49, 5.37], [1.42, 6.83, 3.46], [0.41, 10.37, 4.51], [6.78, 6.4, 5.87], [4.45, 0.07, 2.16], [2.69, 0.69, 7.79], [8.07, 3.92, 2.11], [7.65, 3.9, 5.12], [8.13, 2.26, 10.05], [5.81, 8.59, 3.87], [9.58, 9.7, 6.57], [4.21, 7.05, 5.63], [4.98, 4.2, 5.49], [10.36, 2.29, 1.1], [6.01, 6.95, 1.12], [8.1, 9.67, 3.94], [4.09, 3.43, 9.19], [6.39, 1.17, 8.12], [3.69, 5.7, 0.27], [4.62, 0.36, 9.86], [10.26, 0.74, 8.66], [6.42, 4.5, 0.09], [3.9, 6.74, 3.07], [9.82, 5.52, 3.08], [7.29, 6.1, 3.51]], "Ta": [[4.93, 4.97, 9.51], [7.32, 5.66, 1.59], [8.44, 2.22, 1.51], [2.58, 7.59, 4.82], [0.89, 4.48, 3.54], [2.59, 6.46, 1.58]], "Ti": [[0.18, 2.1, 9.78], [6.51, 9.91, 5.0], [0.82, 8.72, 0.07], [3.46, 0.49, 3.92], [5.13, 2.83, 2.32], [3.36, 3.11, 5.47]], "Zr": [[8.47, 0.59, 7.59], [4.65, 0.14, 7.53], [3.08, 0.84, 0.69], [6.4, 2.94, 6.59], [9.2, 2.57, 5.02], [5.77, 7.4, 7.26], [0.26, 0.59, 2.56], [7.86, 7.97, 10.21], [0.62, 4.93, 7.39], [6.62, 0.6, 10.25], [5.43, 5.79, 4.33], [8.22, 4.39, 8.92], [2.54, 7.43, 7.88], [1.06, 0.22, 6.56], [4.93, 8.58, 2.08], [8.64, 5.82, 5.13]]}}, "density": {"method": "The volume that VASP's r²SCAN+rVV10 gave after the learned potential's quench.", "known_error": "It was 4% from the measured density (root mean square) in 45 oxide glasses and dense films.", "g_per_cm3": 5.67}, "thermal_conductivity": {"method": "Calculated by the harmonic theory of Allen and Feldman, in r²SCAN+rVV10 without spin, by our plane-wave PAW DFT code. That relaxed the cell's atoms again at its volume, to 0.003 eV/Å, and found its force constants by perturbation theory, at 500 eV and Γ. They were interpolated to 4×4×4 wavevectors, with the long-ranged forces of the Born charges. A mode's diffusivity sums its couplings to the others by the heat flux, and we gave that sum's delta function a Gaussian's standard deviation of 1.2 meV, which is four spacings of the lower half of the modes. The modes have Bose–Einstein statistics, and the structure is frozen at every temperature. Anharmonicity, the long free paths of sound waves, any electrons' heat and a film's interfaces are left out.", "known_error": "It usually reads low, and it failed its check on films. For about 55 bulk oxide glasses at room temperature, it gave a median 0.8 of the measured value, and 0.65 to 1.1 for eight in ten. About a quarter of those were measured as diffusivities, which we multiplied by our own heat capacities. For 19 oxide and nitride films the median was 0.8 too, but that range was 0.5 to 1.6, and it predicted the changes between one laboratory's films no better than assuming none. In–Zn and In–Ga–Zn oxides read 0.45 to 0.75, and no oxide of Hf or Zr could be checked. Other temperatures are nearly unchecked, and the cold values can be much lower still, as Si₃N₄'s was at 100 K.", "at_300_k_w_per_m_k": 0.99, "along_x_y_and_z_at_300_k_w_per_m_k": [1.04, 0.948, 0.983], "by_temperature_w_per_m_k": {"100 K": 0.456, "150 K": 0.656, "200 K": 0.805, "250 K": 0.913, "300 K": 0.99, "400 K": 1.09, "500 K": 1.14, "600 K": 1.18}}, "dielectric_response": {"method": "Perturbation theory in r²SCAN+rVV10 by our DFT code, on a shifted 2×2×2 mesh, with the ions' part from the harmonic modes at Γ. One soft mode can dominate that part in a cell.", "known_error": "These weren't themselves checked against measurements. In 356 oxide cells both constants were a median 2% above those of a method in VASP, whose static constant erred by about 25% against measured oxides. That one was 1.6 to 1.8 times too high for five of nine films with much La or Zr, and only 0.4 to 0.6 of the four highest measured constants, those of Nb₂O₅, SrTa₂O₆, LaLuO₃ and a bismuth borate.", "electronic_dielectric_constant": 4.67, "static_dielectric_constant": 26.7, "mean_born_charges_e": {"Al": 3.19, "O": -2.52, "Ta": 6.15, "Ti": 4.88, "Zr": 5.29}}, "run_times": ["r²SCAN+rVV10 relaxation, perturbation theory with a field and Allen–Feldman sums in our DFT code (97 atoms): 492 s on 16 vCPUs (AMD EPYC)."]}